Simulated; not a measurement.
{"formula": "Ag2H2P2O7", "space_group": "Fddd", "property": "effective masses", "method": {"name": "r²SCAN without spin–orbit coupling or phonons, as the bare bands' conductivity masses, averaged over each edge's carriers at 300 K", "program": "The DFT code and BoltzTraP2 26.3.1", "known_error": "We have no test on bands as narrow as its holes', whose masses depend strongly on the functional, and whose real carriers often hop as small polarons, while in our tests the electrons' masses of 12 semiconductors were 8% off HSE06's."}, "notes": ["A carrier's mass is the harmonic mean over directions.", "The distance to the next band is the least at one k-point, among the states within 0.1 eV of the edge.", "The remaining notes are on the crystal's structure and ground state.", "r²SCAN puts Cu's and Ag's filled d levels too high, so such a compound's gap is typically 0.8 to 1.5 eV too narrow, and can close."], "values": {"electron_mass_mₑ": 0.51, "electron_masses_by_direction_mₑ": {"along a": 0.48, "along c": 0.51, "along b": 0.53}, "electron_density_of_states_mass_mₑ": 0.5, "effective_density_of_conduction_states_at_300_K_per_cm3": 9e+18, "conduction_bottom_at": "Γ", "distance_to_the_next_conduction_band_eV": 0.67, "hole_mass_mₑ": 6.3, "hole_masses_by_direction_mₑ": {"along c": 4.5, "along a": 5.2, "along b": 16}, "hole_density_of_states_mass_mₑ": 8.4, "effective_density_of_valence_states_at_300_K_per_cm3": 6.1e+20, "valence_top_at": "Γ", "distance_to_the_next_valence_band_eV": 0.0}, "structure": {"origin_choice": 2, "cell": {"a": 7.07, "b": 12.284, "c": 27.544}, "sites": [["Ag", "32h", 0.0225, 0.2668, 0.4236], ["H", "16f", 0.125, 0.4424, 0.125], ["H", "16g", 0.125, 0.125, 0.5102], ["P", "32h", 0.031, 0.0197, 0.3024], ["O", "16g", 0.125, 0.125, 0.2778], ["O", "32h", 0.0312, 0.0444, 0.7423], ["O", "32h", 0.075, 0.2862, 0.3341], ["O", "32h", 0.1081, 0.3088, 0.6682]], "relaxed_in": "r²SCAN", "starting_structure": "a measured one from the Crystallography Open Database"}, "ground_state": {"method": "r²SCAN", "program": "dft", "energy_above_hull_meV_per_atom": 0, "magnetic_order": "none"}, "run_times": {"this_property": ["r²SCAN single point with band energies, 6 runs (52 atoms, 15 k-points): from 21 s (bands at 22 k-points) to 2.1 min (bands at 320 k-points) on 16 vCPUs (AMD EPYC), summing to 6.5 min.", "BoltzTraP2, band interpolation and Boltzmann transport (52 atoms, 16 bands, 349 irreducible k-points): 11 s on 4 vCPUs (AMD EPYC).", "Together these used 1.7 vCPU-hours."]}}